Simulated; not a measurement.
{"step": "Ta(C2H5)I4* → TaI4* + C2H5*", "face": "Al₃Ta(110)", "about": "Part of a network of reactions for the thermal atomic layer deposition of Al3Ta on itself. The slab was cut from the crystal at rev-vdW-DF2's lattice (a = 3.846, c = 8.550 Å), and is 8.1 Å thick, with its lowest 57% of atoms held and Al outermost. In rev-vdW-DF2 it had the lowest surface energy of 23 endings of 9 low-index faces that aren't polar, each in its smallest cell, at chemical potentials midway between those of the film's equilibria with its two neighbouring solids. In rev-vdW-DF2's tests of this slab with Cl, CO and an adatom, a finer k-mesh than the energies' moved an energy of adsorption by up to 0.01 eV (0.7%), a wider cell (where the site was the same) by 0.01 eV (0.6%), and more held layers by 0.04 eV (2.3%), where the percentages are of those energies' mean size.", "method": "Plane-wave PAW DFT in our DFT code. rev-vdW-DF2 made the structures and vibrations, from starts that learned potentials proposed, and r²SCAN+rVV10, optB88-vdW and RPBE are single points on those structures. optB88-vdW is close kin to rev-vdW-DF2, so their agreement shows little, and RPBE has no dispersion, so it binds large fragments too weakly. A star marks what is adsorbed. Each fragment is alone in its cell on a clean face, where a film that grows is crowded and rough. Energies are electronic, with no zero-point energy unless they say so. The slab is Al66Ta18, with its lowest 48 atoms held, in a cell of 1.40 nm² by 25 Å, with a dipole correction. Its k-mesh is 2×2 shifted for structures and 3×3 for energies, which are extrapolated from a Gaussian smearing of 0.2 eV. Each energy had a search for lower electronic states. rev-vdW-DF2's also tested for a magnet, and the other methods have spin only where it found one. Wavenumbers are with the slab held still, so by the reduced mass the stretch of a bond to one of its atoms is too low, by up to about half where that atom is much the lighter. Reactants and products are each at their lowest found, and apart, from runs that aren't among those timed here. Atoms count as bonded within 1.22 times the sum of their covalent radii plus 0.1 Å, and hollows of different stacking aren't told apart.", "search": "The learned potential PET-MAD began 18 scans and 40 guesses with the bonds half made, and refined the lowest, which it also tried at 24 other places. Another learned potential climbed from 32 copies of the lowest tops. DFT tried 3 of the lowest paths, and a lower one may exist. Moves between sites and conformers are taken to be faster than the step. One calculator jumped between all these structures, which is the likely cause of any warning on its trajectory's energy.", "known_errors": ["Against 15 barriers of small molecules on Ru, Rh, Ir and NiAl, derived from measurements (three are those of functionals that match molecular beams, one of them RPBE), the mean absolute error was 0.41 eV (46% of the mean size) in rev-vdW-DF2, 0.50 (55%) in r²SCAN+rVV10, 0.35 (39%) in optB88-vdW and 0.16 (18%) in RPBE. On average rev-vdW-DF2 put the 7 from the gas 0.56 eV (77%) too low, the 5 splittings on the surface 0.29 eV (31%) too low and the 3 recombinations 0.28 eV (22%) too high. In rev-vdW-DF2, 29 differences between them of over 0.2 eV (0.87 on average) were 58% off, and 86% had the right sign. So rev-vdW-DF2 missed our pass mark (0.2 eV and 25%, with differences under 50% off and 85% right in sign). RPBE met it. Trends between faces are barely tested. No measured case had a halogen, a precursor or a large ligand, or was on Mo or a silicide.", "In all 26 whole reactions that were checked against tabulated enthalpies (of metal halides, carbonyls and RuO₄), all four methods put the way from the gaseous precursor to the film too far uphill, by a mean 1.6 to 1.9 eV a molecule (47% to 57% of the mean size). Their spread doesn't show this error, and how it's shared among the steps is unknown.", "A random 162 steps were searched again on PET-MAD alone, about three times as hard and from another seed. In rev-vdW-DF2 its top was over 0.1 eV lower (about 14% of a typical barrier) in 24, and that much higher in 11. Only 10 of the lower ones were converged saddles that lead to the products, and those were at most 0.5 eV lower.", "As a test of the program alone, VASP made r²SCAN+rVV10 single points on the same structures for 1099 steps of smaller fragments without spin. Its barriers differed from our DFT code's by a mean 0.004 eV (0.6% of their mean size), and by at most 0.03."], "outcome": "The top is a saddle that was converged on DFT's forces, with a negative curvature along its mode. DFT relaxations from its two sides gave the structures before and after it. Those could stop at 0.05 eV/Å, so either may be a shelf and no true minimum.", "top_above_the_reactants_eV": {"rev-vdW-DF2": 0.29, "r²SCAN+rVV10": 0.34, "optB88-vdW": 0.25, "RPBE": 0.23, "range": "0.11 eV, 40% of their mean size (0.09 eV without RPBE)"}, "reaction_energy_eV": {"rev-vdW-DF2": -1.05, "r²SCAN+rVV10": -1.01, "optB88-vdW": -1.08, "RPBE": -1.29, "range": "0.28 eV, 25% of their mean size (0.07 eV without RPBE)", "signs": "agree"}, "rates": {"about": "By transition-state theory, at kT/h over the highest in free energy of the top and the two sides, with no tunnelling, diffusion or count of equivalent paths. Where two fragments meet, a constant is per site, and is to be multiplied by both coverages. The adsorbate's atoms vibrate harmonically on a rigid slab, with imaginary modes and those under 50 cm⁻¹ raised to that, which understates the entropy of what is loosely bound.", "°C": [200, 300, 400], "forward": {"rev-vdW-DF2_zero_point_change_to_the_top_eV": 0.01, "rev-vdW-DF2_prefactor_over_the_top_at_300_°C_per_s": "3.3e+12", "log10_rate_constant_per_s": {"rev-vdW-DF2": [9.4, 10.0, 10.4], "r²SCAN+rVV10": [8.8, 9.5, 9.9], "optB88-vdW": [9.8, 10.3, 10.7], "RPBE": [9.9, 10.4, 10.8], "range": [1.1, 0.9, 0.9], "range_without_RPBE": [1.0, 0.8, 0.8]}}, "backward": {"rev-vdW-DF2_zero_point_change_to_the_top_eV": 0.0, "rev-vdW-DF2_prefactor_over_the_top_at_300_°C_per_s": "5.4e+11", "log10_rate_constant_per_s": {"rev-vdW-DF2": [-2.5, 0.0, 1.7], "r²SCAN+rVV10": [-2.7, -0.2, 1.6], "optB88-vdW": [-2.5, 0.0, 1.7], "RPBE": [-4.5, -1.7, 0.3], "range": [2.0, 1.7, 1.4], "range_without_RPBE": [0.2, 0.2, 0.1]}}}, "in_rev-vdW-DF2": {"apart": {"Ta(C2H5)I4*": "Ta to 4 Al and 1 Ta; C to 1 Al; I to 2 Al; I to 1 Al (×2)", "TaI4*": "Ta to 4 Al and 1 Ta; I to 2 Al (×2); I to 1 Al (×2)", "C2H5*": "C to 1 Al"}, "along_the_path": {"before": {"eV_against_the_top_on_the_structures_mesh": -0.32, "parting_Ta1–C2_Å": 2.43, "bonded": "Ta to 4 Al and 1 Ta; C to 1 Al; I to 1 Al (×2); I to 2 Al"}, "top": {"eV_against_the_top_on_the_structures_mesh": 0.0, "parting_Ta1–C2_Å": 3.31, "bonded": "Ta to 4 Al and 1 Ta; C to 1 Al; I to 1 Al; I to 2 Al (×2)"}, "after": {"eV_against_the_top_on_the_structures_mesh": -1.24, "parting_Ta1–C2_Å": 5.22, "bonded": "Ta to 4 Al and 1 Ta; C to 1 Al; I to 1 Al (×3); I to 2 Al"}}, "at_the_top": {"bonds_to_the_slab_Å": {"Ta1–Al(s)": [2.81, 2.96, 3.04, 3.2], "Ta1–Ta(s)": [2.85], "C2–Al(s)": [2.1], "I10–Al(s)": [2.66], "I11–Al(s)": [2.82, 3.23], "I12–Al(s)": [2.8, 3.08]}, "own_bonds_Å": {"C2–C5": 1.52, "Ta1–I9": 2.88, "Ta1–I10": 2.95, "Ta1–I11": 2.97, "Ta1–I12": 3.01}, "bader_charge_e": -2.05, "bader_charges_e": {"Ta1": 0.75, "C2": -0.61, "C5": 0.02, "I9": -0.46, "I10": -0.59, "I11": -0.57, "I12": -0.57}, "work_function_eV": {"clean": 4.01, "with_it": 4.83}, "d_band_centre_of_the_bonded_atoms_when_clean_eV": 0.47, "largest_move_of_a_slab_atom_Å": 0.32, "wavenumbers_cm-1": "39i 19 31 38 50 56 64 70 73 86 99 101 112 115 124 134 143 182 195 228 370 544 870 920 982 1107 1193 1345 1377 1415 1427 2890 2896 2945 2999 3044", "structure_Å": "Ta1 0.00 0.00 1.66; C2 -1.83 -2.68 2.31; H3 -2.03 -1.92 3.06; H4 -2.80 -3.17 2.09; C5 -0.83 -3.73 2.79; H6 -1.22 -4.25 3.68; H7 0.13 -3.28 3.07; H8 -0.64 -4.50 2.02; I9 -0.13 -0.58 4.49; I10 1.08 2.52 2.75; I11 -2.60 1.17 2.49; I12 2.77 -0.90 2.42; Ta(s) -0.25 0.15 -1.17; Al(s) 1.09 -2.08 0.12; Al(s) -1.63 2.25 0.07; Al(s) -1.65 -2.06 0.32; Al(s) 1.16 2.33 0.09; Al(s) -4.34 2.25 0.00; Al(s) 3.84 -1.98 0.07"}}, "run_times": ["a search for a fragment's poses with the learned potential PET-MAD (96 atoms): 723 s on 16 vCPUs (AMD EPYC).", "a search for a step's saddles with the learned potential PET-MAD (96 atoms): 2,552 s on 16 vCPUs (AMD EPYC).", "rev-vdW-DF2 search for a saddle and its ends in our DFT code, with the learned potential PET-MAD choosing the steps, 2 runs (96 atoms): 1,529 to 2,059 s each on 16 vCPUs (Intel Xeon).", "rev-vdW-DF2 relaxation of a slab in our DFT code (84 atoms): 35 s on 16 vCPUs (AMD EPYC).", "rev-vdW-DF2 single point on a slab in our DFT code, with a search for lower electronic states, 3 runs (84 to 96 atoms): 18 to 508 s each on 16 vCPUs (AMD EPYC, Intel Xeon).", "r²SCAN+rVV10 single point on a slab in our DFT code, with a search for lower electronic states, 2 runs (84 to 96 atoms): 126 to 150 s each on 16 vCPUs (AMD EPYC).", "optB88-vdW single point on a slab in our DFT code, with a search for lower electronic states, 2 runs (84 to 96 atoms): 29 to 60 s each on 16 vCPUs (AMD EPYC).", "RPBE single point on a slab in our DFT code, with a search for lower electronic states, 2 runs (84 to 96 atoms): 28 to 82 s each on 16 vCPUs (AMD EPYC, Intel Xeon).", "searches for saddles and their ends with a learned potential, and not DFT (96 atoms): 39 s on one shared H100.", "rev-vdW-DF2 force constants of an adsorbate by finite differences in our DFT code, 2 runs (96 atoms): 573 to 594 s each on 16 vCPUs (AMD EPYC)."]}